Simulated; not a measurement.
{"series": "A molecule breaks one of a surface atom's bonds (the etchant: H₂O; the proton's relay: H₂O; the surface: Si₀.₅Ge₀.₅(100)-(2×1), with one H on each dimer atom; the site: 4; the atom's end groups: (OH); the atom's bonds to the solid: 3; the kind of bond: one to the solid)", "what_changes": "the bond", "about": "These values are gathered from the members' own records, and the series may have further members that aren't given here. A pair of members is compared in the methods that have both. The methods disagree on it if two put it in opposite orders, each by more than any stated margin, and it's otherwise too close to tell if one is within that margin. Signs are counted likewise. A percentage is null where the mean size is within the margin. Agreement between methods doesn't show that they're right.", "quantities": [{"quantity": "the barrier from the lowest earlier minimum on the surface to the saddle, in eV", "methods_and_checks": ["Plane-wave PAW DFT on slabs in VASP 6.6.1, with no zero-point terms. A learned potential proposed the structures, r²SCAN+rVV10 converged them, and any other method is a single point on those. Where 17 saddles from the same search were set against experiments, mostly for small molecules on silicon and metals, r²SCAN+rVV10's energy from the gas was off by 0.38 eV on average (70% of their mean size), and too low in 16. Against seven measured activation energies of eliminations from silanes, halodisilanes and germanes in the gas, r²SCAN+rVV10 with zero-point terms was off by 0.18 eV on average (8%), and missed our mark on the changes between like reactions (0.28 eV off, or about 100% of their mean size). On those molecules ωB97M-V (7%) and CCSD(T) (5%) met our marks. The highest step of one atom's removal didn't predict the measured activation energies of eight whole etches of Si and SiO₂, and missed our mark. Three of those, all by halogens or their atoms, had a stage for which no path to a stable product was found, and the other five were off by 0.8 eV on average (about 80%). These checks, and any counts of repeated searches, are from calculations in our DFT code, another code. The quickest 26 of 28 steps that were searched afresh in both codes had the same sort of outcome, though in one a search found only a part of the path. Their r²SCAN+rVV10 barriers and other energies differed by a mean 0.018 eV (under 2%), and by at most 0.05 eV but for two reaction energies (0.13 and 0.28 eV), whose searches probably found different products. The other 2 weren't compared. RPBE has no dispersion term, so can put a state that dispersion binds, as it does a large adsorbed molecule, far too high. The methods' agreement is therefore also counted without it. A value “on a cluster” is a hybrid's on the slab, corrected to the named method on a cluster that is cut from it, and so isn't independent of that hybrid's."], "members": [{"member": "to *Ge (a back bond)", "note": "Its own record lists a doubt.", "r²SCAN+rVV10": 1.4, "HSE06-D3(BJ)": 1.57, "rev-vdW-DF2": 1.34, "RPBE": 1.69, "ωB97M-V on a cluster": 1.6}, {"member": "to *GeH (a dimer bond)", "note": "Its own record lists a doubt.", "r²SCAN+rVV10": 0.97, "HSE06-D3(BJ)": 1.05, "rev-vdW-DF2": 0.94, "RPBE": 1.42, "ωB97M-V on a cluster": 1.03}], "agreement": {"margin": 0.03, "all methods but RPBE and ωB97M-V on a cluster": {"on_each_member's_sign": {"agree": 2, "disagree": 0}, "on_each_pair's_order": {"agree": 1, "disagree": 0}}, "all methods": {"on_each_member's_sign": {"agree": 2, "disagree": 0}, "on_each_pair's_order": {"agree": 1, "disagree": 0}}, "HSE06-D3(BJ) against r²SCAN+rVV10": {"on_each_member's_sign": {"agree": 2, "disagree": 0}, "on_each_pair's_order": {"agree": 1, "disagree": 0}, "mean_difference": 0.125, "mean_absolute_difference_as_percent_of_the_mean_size": 10.5, "mean_absolute_difference_in_changes_between_members_as_percent_of_their_mean_size": 20.9}, "rev-vdW-DF2 against r²SCAN+rVV10": {"on_each_member's_sign": {"agree": 2, "disagree": 0}, "on_each_pair's_order": {"agree": 1, "disagree": 0}, "mean_difference": -0.045, "mean_absolute_difference_as_percent_of_the_mean_size": 3.8, "mean_absolute_difference_in_changes_between_members_as_percent_of_their_mean_size": 7.0}, "RPBE against r²SCAN+rVV10": {"on_each_member's_sign": {"agree": 2, "disagree": 0}, "on_each_pair's_order": {"agree": 1, "disagree": 0}, "mean_difference": 0.37, "mean_absolute_difference_as_percent_of_the_mean_size": 31.2, "mean_absolute_difference_in_changes_between_members_as_percent_of_their_mean_size": 37.2}, "ωB97M-V on a cluster against r²SCAN+rVV10": {"on_each_member's_sign": {"agree": 2, "disagree": 0}, "on_each_pair's_order": {"agree": 1, "disagree": 0}, "mean_difference": 0.13, "mean_absolute_difference_as_percent_of_the_mean_size": 11.0, "mean_absolute_difference_in_changes_between_members_as_percent_of_their_mean_size": 32.6}}}, {"quantity": "the largest rise on the whole way from the reactants to the products, any desorption included, in eV", "methods_and_checks": ["Plane-wave PAW DFT on slabs in VASP 6.6.1, with no zero-point terms. A learned potential proposed the structures, r²SCAN+rVV10 converged them, and any other method is a single point on those. Where 17 saddles from the same search were set against experiments, mostly for small molecules on silicon and metals, r²SCAN+rVV10's energy from the gas was off by 0.38 eV on average (70% of their mean size), and too low in 16. Against seven measured activation energies of eliminations from silanes, halodisilanes and germanes in the gas, r²SCAN+rVV10 with zero-point terms was off by 0.18 eV on average (8%), and missed our mark on the changes between like reactions (0.28 eV off, or about 100% of their mean size). On those molecules ωB97M-V (7%) and CCSD(T) (5%) met our marks. The highest step of one atom's removal didn't predict the measured activation energies of eight whole etches of Si and SiO₂, and missed our mark. Three of those, all by halogens or their atoms, had a stage for which no path to a stable product was found, and the other five were off by 0.8 eV on average (about 80%). These checks, and any counts of repeated searches, are from calculations in our DFT code, another code. The quickest 26 of 28 steps that were searched afresh in both codes had the same sort of outcome, though in one a search found only a part of the path. Their r²SCAN+rVV10 barriers and other energies differed by a mean 0.018 eV (under 2%), and by at most 0.05 eV but for two reaction energies (0.13 and 0.28 eV), whose searches probably found different products. The other 2 weren't compared. RPBE has no dispersion term, so can put a state that dispersion binds, as it does a large adsorbed molecule, far too high. The methods' agreement is therefore also counted without it. A value “on a cluster” is a hybrid's on the slab, corrected to the named method on a cluster that is cut from it, and so isn't independent of that hybrid's."], "members": [{"member": "to *Ge (a back bond)", "note": "Its own record lists a doubt.", "r²SCAN+rVV10": 1.4, "HSE06-D3(BJ)": 1.57, "rev-vdW-DF2": 1.34, "RPBE": 1.69, "ωB97M-V on a cluster": 1.6}, {"member": "to *GeH (a dimer bond)", "note": "Its own record lists a doubt.", "r²SCAN+rVV10": 0.97, "HSE06-D3(BJ)": 1.05, "rev-vdW-DF2": 0.94, "RPBE": 1.42, "ωB97M-V on a cluster": 1.03}], "agreement": {"margin": 0.03, "all methods but RPBE and ωB97M-V on a cluster": {"on_each_member's_sign": {"agree": 2, "disagree": 0}, "on_each_pair's_order": {"agree": 1, "disagree": 0}}, "all methods": {"on_each_member's_sign": {"agree": 2, "disagree": 0}, "on_each_pair's_order": {"agree": 1, "disagree": 0}}, "HSE06-D3(BJ) against r²SCAN+rVV10": {"on_each_member's_sign": {"agree": 2, "disagree": 0}, "on_each_pair's_order": {"agree": 1, "disagree": 0}, "mean_difference": 0.125, "mean_absolute_difference_as_percent_of_the_mean_size": 10.5, "mean_absolute_difference_in_changes_between_members_as_percent_of_their_mean_size": 20.9}, "rev-vdW-DF2 against r²SCAN+rVV10": {"on_each_member's_sign": {"agree": 2, "disagree": 0}, "on_each_pair's_order": {"agree": 1, "disagree": 0}, "mean_difference": -0.045, "mean_absolute_difference_as_percent_of_the_mean_size": 3.8, "mean_absolute_difference_in_changes_between_members_as_percent_of_their_mean_size": 7.0}, "RPBE against r²SCAN+rVV10": {"on_each_member's_sign": {"agree": 2, "disagree": 0}, "on_each_pair's_order": {"agree": 1, "disagree": 0}, "mean_difference": 0.37, "mean_absolute_difference_as_percent_of_the_mean_size": 31.2, "mean_absolute_difference_in_changes_between_members_as_percent_of_their_mean_size": 37.2}, "ωB97M-V on a cluster against r²SCAN+rVV10": {"on_each_member's_sign": {"agree": 2, "disagree": 0}, "on_each_pair's_order": {"agree": 1, "disagree": 0}, "mean_difference": 0.13, "mean_absolute_difference_as_percent_of_the_mean_size": 11.0, "mean_absolute_difference_in_changes_between_members_as_percent_of_their_mean_size": 32.6}}}, {"quantity": "the saddle's energy from the gas, in eV", "methods_and_checks": ["Plane-wave PAW DFT on slabs in VASP 6.6.1, with no zero-point terms. A learned potential proposed the structures, r²SCAN+rVV10 converged them, and any other method is a single point on those. Where 17 saddles from the same search were set against experiments, mostly for small molecules on silicon and metals, r²SCAN+rVV10's energy from the gas was off by 0.38 eV on average (70% of their mean size), and too low in 16. Against seven measured activation energies of eliminations from silanes, halodisilanes and germanes in the gas, r²SCAN+rVV10 with zero-point terms was off by 0.18 eV on average (8%), and missed our mark on the changes between like reactions (0.28 eV off, or about 100% of their mean size). On those molecules ωB97M-V (7%) and CCSD(T) (5%) met our marks. The highest step of one atom's removal didn't predict the measured activation energies of eight whole etches of Si and SiO₂, and missed our mark. Three of those, all by halogens or their atoms, had a stage for which no path to a stable product was found, and the other five were off by 0.8 eV on average (about 80%). These checks, and any counts of repeated searches, are from calculations in our DFT code, another code. The quickest 26 of 28 steps that were searched afresh in both codes had the same sort of outcome, though in one a search found only a part of the path. Their r²SCAN+rVV10 barriers and other energies differed by a mean 0.018 eV (under 2%), and by at most 0.05 eV but for two reaction energies (0.13 and 0.28 eV), whose searches probably found different products. The other 2 weren't compared. RPBE has no dispersion term, so can put a state that dispersion binds, as it does a large adsorbed molecule, far too high. The methods' agreement is therefore also counted without it. A value “on a cluster” is a hybrid's on the slab, corrected to the named method on a cluster that is cut from it, and so isn't independent of that hybrid's."], "members": [{"member": "to *Ge (a back bond)", "note": "Its own record lists a doubt.", "r²SCAN+rVV10": 0.39, "HSE06-D3(BJ)": 0.66, "rev-vdW-DF2": 0.43, "RPBE": 1.39, "ωB97M-V on a cluster": 0.71}, {"member": "to *GeH (a dimer bond)", "note": "Its own record lists a doubt.", "r²SCAN+rVV10": 0.03, "HSE06-D3(BJ)": 0.19, "rev-vdW-DF2": 0.09, "RPBE": 1.05, "ωB97M-V on a cluster": 0.19}], "agreement": {"margin": 0.03, "all methods but RPBE and ωB97M-V on a cluster": {"on_each_member's_sign": {"agree": 1, "disagree": 0, "too_close_to_tell": 1}, "on_each_pair's_order": {"agree": 1, "disagree": 0}}, "all methods": {"on_each_member's_sign": {"agree": 1, "disagree": 0, "too_close_to_tell": 1}, "on_each_pair's_order": {"agree": 1, "disagree": 0}}, "HSE06-D3(BJ) against r²SCAN+rVV10": {"on_each_member's_sign": {"agree": 1, "disagree": 0, "too_close_to_tell": 1}, "on_each_pair's_order": {"agree": 1, "disagree": 0}, "mean_difference": 0.215, "mean_absolute_difference_as_percent_of_the_mean_size": 102.4, "mean_absolute_difference_in_changes_between_members_as_percent_of_their_mean_size": 30.6}, "rev-vdW-DF2 against r²SCAN+rVV10": {"on_each_member's_sign": {"agree": 1, "disagree": 0, "too_close_to_tell": 1}, "on_each_pair's_order": {"agree": 1, "disagree": 0}, "mean_difference": 0.05, "mean_absolute_difference_as_percent_of_the_mean_size": 23.8, "mean_absolute_difference_in_changes_between_members_as_percent_of_their_mean_size": 5.6}, "RPBE against r²SCAN+rVV10": {"on_each_member's_sign": {"agree": 1, "disagree": 0, "too_close_to_tell": 1}, "on_each_pair's_order": {"agree": 1, "disagree": 0}, "mean_difference": 1.01, "mean_absolute_difference_as_percent_of_the_mean_size": 481.0, "mean_absolute_difference_in_changes_between_members_as_percent_of_their_mean_size": 5.6}, "ωB97M-V on a cluster against r²SCAN+rVV10": {"on_each_member's_sign": {"agree": 1, "disagree": 0, "too_close_to_tell": 1}, "on_each_pair's_order": {"agree": 1, "disagree": 0}, "mean_difference": 0.24, "mean_absolute_difference_as_percent_of_the_mean_size": 114.3, "mean_absolute_difference_in_changes_between_members_as_percent_of_their_mean_size": 44.4}}}, {"quantity": "the adsorption energy, in eV", "methods_and_checks": ["Plane-wave PAW DFT on slabs in VASP 6.6.1, with no zero-point terms. A learned potential proposed the structures, r²SCAN+rVV10 converged them, and any other method is a single point on those. Where 17 saddles from the same search were set against experiments, mostly for small molecules on silicon and metals, r²SCAN+rVV10's energy from the gas was off by 0.38 eV on average (70% of their mean size), and too low in 16. Against seven measured activation energies of eliminations from silanes, halodisilanes and germanes in the gas, r²SCAN+rVV10 with zero-point terms was off by 0.18 eV on average (8%), and missed our mark on the changes between like reactions (0.28 eV off, or about 100% of their mean size). On those molecules ωB97M-V (7%) and CCSD(T) (5%) met our marks. The highest step of one atom's removal didn't predict the measured activation energies of eight whole etches of Si and SiO₂, and missed our mark. Three of those, all by halogens or their atoms, had a stage for which no path to a stable product was found, and the other five were off by 0.8 eV on average (about 80%). These checks, and any counts of repeated searches, are from calculations in our DFT code, another code. The quickest 26 of 28 steps that were searched afresh in both codes had the same sort of outcome, though in one a search found only a part of the path. Their r²SCAN+rVV10 barriers and other energies differed by a mean 0.018 eV (under 2%), and by at most 0.05 eV but for two reaction energies (0.13 and 0.28 eV), whose searches probably found different products. The other 2 weren't compared. RPBE has no dispersion term, so can put a state that dispersion binds, as it does a large adsorbed molecule, far too high. The methods' agreement is therefore also counted without it. A value “on a cluster” is a hybrid's on the slab, corrected to the named method on a cluster that is cut from it, and so isn't independent of that hybrid's."], "members": [{"member": "to *Ge (a back bond)", "note": "Its own record lists a doubt.", "r²SCAN+rVV10": -1.01, "HSE06-D3(BJ)": -0.92, "rev-vdW-DF2": -0.91, "RPBE": -0.3, "ωB97M-V on a cluster": -0.89}, {"member": "to *GeH (a dimer bond)", "note": "Its own record lists a doubt.", "r²SCAN+rVV10": -0.94, "HSE06-D3(BJ)": -0.87, "rev-vdW-DF2": -0.85, "RPBE": -0.37, "ωB97M-V on a cluster": -0.84}], "agreement": {"margin": 0.03, "all methods but RPBE and ωB97M-V on a cluster": {"on_each_member's_sign": {"agree": 2, "disagree": 0}, "on_each_pair's_order": {"agree": 1, "disagree": 0}}, "all methods": {"on_each_member's_sign": {"agree": 2, "disagree": 0}, "on_each_pair's_order": {"agree": 0, "disagree": 1}}, "HSE06-D3(BJ) against r²SCAN+rVV10": {"on_each_member's_sign": {"agree": 2, "disagree": 0}, "on_each_pair's_order": {"agree": 1, "disagree": 0}, "mean_difference": 0.08, "mean_absolute_difference_as_percent_of_the_mean_size": 8.2, "mean_absolute_difference_in_changes_between_members_as_percent_of_their_mean_size": 28.6}, "rev-vdW-DF2 against r²SCAN+rVV10": {"on_each_member's_sign": {"agree": 2, "disagree": 0}, "on_each_pair's_order": {"agree": 1, "disagree": 0}, "mean_difference": 0.095, "mean_absolute_difference_as_percent_of_the_mean_size": 9.7, "mean_absolute_difference_in_changes_between_members_as_percent_of_their_mean_size": 14.3}, "RPBE against r²SCAN+rVV10": {"on_each_member's_sign": {"agree": 2, "disagree": 0}, "on_each_pair's_order": {"agree": 0, "disagree": 1}, "mean_difference": 0.64, "mean_absolute_difference_as_percent_of_the_mean_size": 65.6, "mean_absolute_difference_in_changes_between_members_as_percent_of_their_mean_size": 200.0}, "ωB97M-V on a cluster against r²SCAN+rVV10": {"on_each_member's_sign": {"agree": 2, "disagree": 0}, "on_each_pair's_order": {"agree": 1, "disagree": 0}, "mean_difference": 0.11, "mean_absolute_difference_as_percent_of_the_mean_size": 11.3, "mean_absolute_difference_in_changes_between_members_as_percent_of_their_mean_size": 28.6}}}, {"quantity": "the reaction energy, in eV", "methods_and_checks": ["Plane-wave PAW DFT on slabs in VASP 6.6.1, with no zero-point terms. A learned potential proposed the structures, r²SCAN+rVV10 converged them, and any other method is a single point on those. Where 17 saddles from the same search were set against experiments, mostly for small molecules on silicon and metals, r²SCAN+rVV10's energy from the gas was off by 0.38 eV on average (70% of their mean size), and too low in 16. Against seven measured activation energies of eliminations from silanes, halodisilanes and germanes in the gas, r²SCAN+rVV10 with zero-point terms was off by 0.18 eV on average (8%), and missed our mark on the changes between like reactions (0.28 eV off, or about 100% of their mean size). On those molecules ωB97M-V (7%) and CCSD(T) (5%) met our marks. The highest step of one atom's removal didn't predict the measured activation energies of eight whole etches of Si and SiO₂, and missed our mark. Three of those, all by halogens or their atoms, had a stage for which no path to a stable product was found, and the other five were off by 0.8 eV on average (about 80%). These checks, and any counts of repeated searches, are from calculations in our DFT code, another code. The quickest 26 of 28 steps that were searched afresh in both codes had the same sort of outcome, though in one a search found only a part of the path. Their r²SCAN+rVV10 barriers and other energies differed by a mean 0.018 eV (under 2%), and by at most 0.05 eV but for two reaction energies (0.13 and 0.28 eV), whose searches probably found different products. The other 2 weren't compared. RPBE has no dispersion term, so can put a state that dispersion binds, as it does a large adsorbed molecule, far too high. The methods' agreement is therefore also counted without it. A value “on a cluster” is a hybrid's on the slab, corrected to the named method on a cluster that is cut from it, and so isn't independent of that hybrid's."], "members": [{"member": "to *Ge (a back bond)", "note": "Its own record lists a doubt. It's to the lowest product found. The path's own is -0.38 eV in r²SCAN+rVV10.", "r²SCAN+rVV10": -0.44, "HSE06-D3(BJ)": -0.25, "rev-vdW-DF2": -0.34, "RPBE": 0.1}, {"member": "to *GeH (a dimer bond)", "note": "Its own record lists a doubt. It's to the lowest product found. The path's own is -1.00 eV in r²SCAN+rVV10.", "r²SCAN+rVV10": -1.06, "HSE06-D3(BJ)": -0.92, "rev-vdW-DF2": -0.9, "RPBE": -0.36}], "agreement": {"margin": 0.03, "all methods but RPBE": {"on_each_member's_sign": {"agree": 2, "disagree": 0}, "on_each_pair's_order": {"agree": 1, "disagree": 0}}, "all methods": {"on_each_member's_sign": {"agree": 1, "disagree": 1}, "on_each_pair's_order": {"agree": 1, "disagree": 0}}, "HSE06-D3(BJ) against r²SCAN+rVV10": {"on_each_member's_sign": {"agree": 2, "disagree": 0}, "on_each_pair's_order": {"agree": 1, "disagree": 0}, "mean_difference": 0.165, "mean_absolute_difference_as_percent_of_the_mean_size": 22.0, "mean_absolute_difference_in_changes_between_members_as_percent_of_their_mean_size": 8.1}, "rev-vdW-DF2 against r²SCAN+rVV10": {"on_each_member's_sign": {"agree": 2, "disagree": 0}, "on_each_pair's_order": {"agree": 1, "disagree": 0}, "mean_difference": 0.13, "mean_absolute_difference_as_percent_of_the_mean_size": 17.3, "mean_absolute_difference_in_changes_between_members_as_percent_of_their_mean_size": 9.7}, "RPBE against r²SCAN+rVV10": {"on_each_member's_sign": {"agree": 1, "disagree": 1}, "on_each_pair's_order": {"agree": 1, "disagree": 0}, "mean_difference": 0.62, "mean_absolute_difference_as_percent_of_the_mean_size": 82.7, "mean_absolute_difference_in_changes_between_members_as_percent_of_their_mean_size": 25.8}}}]}